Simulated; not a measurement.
{"material": "amorphous Hf₈₀Y₁₁Lu₉ oxide", "family": "amorphous high-κ oxides", "design": {"base": "Hf", "second": "Lu", "second_percent": 9, "third": "Y", "third_percent": 11, "fourth": null, "fourth_percent": 0, "nitrogen": 0}, "nominal_atomic_percent": {"Hf": 27.59, "Lu": 3.1, "O": 65.52, "Y": 3.79}, "method": "One cell of this glass, which learned potentials quenched from the melt and DFT then relaxed. One cell's values scatter about the glass's. Springs kept the hot anions from pairing. So fast a quench leaves more disorder than a real glass has, and the composition may really crystallise or unmix. VASP then calculated the cells in r²SCAN+rVV10 at one k-point, without spin. A cell counts as relaxed if no force is over 0.15 eV/Å. A learned potential proposes how the ions follow a strain or a field, and directions in which it slides are pinned. That can leave one cell's modulus a fifth too high. The moduli are Voigt's averages, an upper bound. Neighbours are counted within 1.32 times the cation's usual distance to its three nearest anions, and their means are over the cations. The mean bond length averages each kind of bond's median. The formation energy is from the elements' crystals and molecules, whose runs had their own cutoff and k-meshes, with no correction. The electrons' responses are plain r²SCAN's. The spectrum is of independent electrons on a finer mesh, with the empty bands raised by HSE06's shift. Tauc's line is fitted where α is 30,000 to 200,000 per cm, and no gap is given where it ends well below the cells' lowest transitions. The index is at 633 nm, from ε∞ in a finite field, with that spectrum's dispersion.", "check_against_measurements": {"summary": "Against measurements on dense films and bulk glasses of oxides and oxynitrides, this method's mean error, and its root-mean-square error in a change, were: density 1% low and 5% (45 cases); Young's modulus 18% low and 21% (29 cases); index 1% high and 3% (34 cases); dielectric constant κ 3% low and 37% (76 cases); Tauc gap 13% low and 23% (31 cases, and 1 with no value). Over amorphous materials of all sorts, they were 1% high and 2% for 50 bond lengths, and 1% high and 13% for 53 coordination numbers. No formation energy or thermal conductivity was compared.", "properties": {"density": {"bar": "met", "least_change_taken_as_resolved": "12%"}, "Young's modulus": {"bar": "missed, with an error in a change of 21% (23% among films), against a bar of 11% and 64% for predicting no change", "least_change_taken_as_resolved": "26%"}, "refractive index": {"bar": "missed, with an error in a change of 4.1% among films, against a bar of 3.5% and 19% for predicting no change", "least_change_taken_as_resolved": "7%"}, "dielectric constant κ": {"bar": "missed, with an error in a change of 37% (45% among films), against a bar of 15% and 90% for predicting no change", "least_change_taken_as_resolved": "57%"}, "Tauc gap": {"bar": "missed, with an error in a change of 23%, against a bar of 9% and 39% for predicting no change", "least_change_taken_as_resolved": "26%"}, "mean bond length": {"bar": "missed, with an error in a change of 2.7% among films, against a bar of 2% and 22% for predicting no change", "least_change_taken_as_resolved": "4%"}, "mean coordination number": {"bar": "missed, with an error in a change of 13% (15% among films), against a bar of 10% and 69% for predicting no change", "least_change_taken_as_resolved": "17%"}}}, "atoms_in_the_cell": {"Hf": 27, "Lu": 4, "O": 66, "Y": 4}, "density_g_per_cm3": 8.976, "youngs_modulus_gpa": 143.794, "mean_coordination": 6.371, "mean_bond_length_angstrom": 2.142, "formation_energy_ev_per_atom": -3.769, "bulk_modulus_gpa": 128.057, "shear_modulus_gpa": 54.764, "failures": [], "structure_from_the_learned_potential": {"cubic_cell_side_angstrom": 10.886, "positions_angstrom": {"Hf": [[8.269, 7.926, 7.43], [3.618, 7.086, 1.393], [7.088, 10.029, 9.74], [9.744, 5.112, 5.199], [3.47, 9.693, 4.437], [0.951, 1.726, 3.641], [4.128, 4.726, 4.349], [5.479, 1.715, 3.824], [1.706, 9.931, 1.482], [9.797, 7.928, 10.44], [10.052, 10.655, 8.384], [6.355, 4.708, 6.639], [6.41, 6.982, 10.449], [9.519, 8.157, 2.84], [6.521, 2.039, 0.765], [0.045, 5.14, 2.041], [3.692, 2.027, 6.558], [3.076, 3.708, 1.571], [2.139, 5.256, 6.768], [0.307, 8.098, 5.65], [6.343, 7.877, 4.72], [4.856, 7.391, 7.52], [6.397, 9.521, 1.794], [0.381, 2.497, 6.979], [0.857, 1.574, 10.293], [9.423, 0.36, 1.504], [8.54, 2.722, 3.706]], "Lu": [[8.895, 10.65, 5.203], [7.004, 5.44, 2.554], [3.969, 10.505, 9.569], [1.037, 4.695, 9.9]], "O": [[9.504, 6.749, 6.374], [3.685, 8.649, 8.486], [10.323, 3.093, 4.856], [2.999, 8.631, 2.717], [7.836, 3.962, 7.723], [5.783, 5.768, 8.611], [7.854, 4.367, 5.143], [5.161, 3.213, 7.766], [4.035, 0.666, 7.787], [2.645, 5.63, 8.802], [9.902, 0.653, 10.313], [1.759, 1.808, 5.535], [2.183, 0.116, 3.214], [5.8, 0.858, 9.854], [2.371, 0.185, 10.833], [5.588, 0.65, 2.111], [8.269, 9.854, 2.741], [10.334, 4.255, 0.442], [6.545, 3.257, 2.804], [7.349, 1.366, 4.674], [7.568, 9.063, 5.807], [4.794, 3.218, 0.515], [0.279, 9.196, 9.499], [10.022, 6.841, 1.363], [4.442, 6.363, 10.625], [2.253, 3.086, 10.65], [6.376, 8.414, 8.556], [7.872, 7.228, 3.468], [4.28, 0.633, 5.036], [5.722, 5.932, 4.287], [2.375, 8.331, 0.328], [2.382, 3.298, 7.52], [8.813, 9.104, 9.084], [9.876, 1.058, 6.697], [6.737, 6.774, 6.52], [7.787, 8.421, 0.398], [10.328, 9.278, 4.238], [8.464, 2.124, 1.755], [5.401, 9.356, 10.838], [0.18, 4.573, 6.727], [8.323, 6.714, 9.266], [0.531, 1.019, 1.47], [4.052, 5.311, 2.396], [4.579, 8.315, 5.739], [1.481, 7.11, 6.963], [7.482, 2.862, 10.143], [4.236, 5.554, 6.474], [9.991, 9.239, 6.845], [9.904, 1.012, 3.558], [5.684, 7.457, 1.705], [5.529, 9.364, 3.619], [0.957, 0.859, 8.404], [10.725, 6.621, 4.025], [7.915, 0.162, 8.144], [10.778, 3.114, 8.999], [2.265, 5.069, 4.785], [7.56, 0.093, 0.585], [1.9, 9.239, 5.45], [9.194, 4.641, 3.046], [7.227, 5.414, 0.432], [5.162, 3.241, 5.361], [1.213, 3.421, 2.588], [3.744, 2.866, 3.287], [1.933, 5.513, 1.076], [10.577, 9.354, 1.364], [0.023, 6.504, 9.643]], "Y": [[4.342, 4.342, 9.459], [8.726, 4.56, 9.73], [1.825, 7.775, 9.102], [6.918, 2.016, 8.266]]}}, "structure_relaxed_by_dft": {"cubic_cell_side_angstrom": 10.864, "positions_angstrom": {"Hf": [[8.25, 7.916, 7.425], [3.607, 7.076, 1.386], [7.065, 10.015, 9.712], [9.725, 5.105, 5.183], [3.457, 9.664, 4.438], [0.954, 1.74, 3.633], [4.109, 4.709, 4.341], [5.462, 1.697, 3.81], [1.702, 9.917, 1.494], [9.768, 7.92, 10.429], [10.039, 10.643, 8.374], [6.338, 4.7, 6.594], [6.392, 6.968, 10.417], [9.494, 8.137, 2.831], [6.521, 2.038, 0.762], [0.058, 5.127, 2.043], [3.69, 2.015, 6.551], [3.09, 3.709, 1.562], [2.126, 5.249, 6.745], [0.294, 8.085, 5.634], [6.32, 7.855, 4.723], [4.835, 7.357, 7.515], [6.396, 9.496, 1.798], [0.389, 2.494, 6.97], [0.854, 1.582, 10.29], [9.405, 0.357, 1.509], [8.527, 2.716, 3.7]], "Lu": [[8.868, 10.635, 5.203], [6.98, 5.421, 2.539], [3.956, 10.46, 9.579], [1.034, 4.687, 9.866]], "O": [[9.474, 6.736, 6.353], [3.675, 8.624, 8.471], [10.331, 3.099, 4.823], [2.952, 8.586, 2.732], [7.826, 3.97, 7.691], [5.767, 5.745, 8.585], [7.843, 4.338, 5.114], [5.162, 3.201, 7.731], [4.027, 0.658, 7.787], [2.648, 5.639, 8.768], [9.885, 0.644, 10.299], [1.764, 1.815, 5.525], [2.184, 0.115, 3.22], [5.795, 0.855, 9.829], [2.364, 0.212, 10.832], [5.582, 0.64, 2.088], [8.248, 9.843, 2.747], [10.323, 4.234, 0.451], [6.527, 3.232, 2.787], [7.325, 1.36, 4.664], [7.535, 9.041, 5.806], [4.805, 3.222, 0.509], [0.275, 9.182, 9.496], [10.019, 6.828, 1.357], [4.427, 6.344, 10.594], [2.267, 3.084, 10.621], [6.356, 8.394, 8.546], [7.846, 7.222, 3.465], [4.267, 0.625, 5.032], [5.724, 5.891, 4.321], [2.408, 8.361, 0.306], [2.385, 3.301, 7.514], [8.793, 9.103, 9.079], [9.858, 1.073, 6.687], [6.716, 6.763, 6.516], [7.779, 8.386, 0.419], [10.309, 9.264, 4.223], [8.446, 2.119, 1.749], [5.4, 9.31, 10.823], [0.175, 4.567, 6.722], [8.289, 6.716, 9.244], [0.533, 1.029, 1.484], [4.054, 5.31, 2.402], [4.54, 8.263, 5.722], [1.466, 7.099, 6.945], [7.488, 2.847, 10.112], [4.22, 5.526, 6.449], [9.965, 9.22, 6.841], [9.883, 1.014, 3.555], [5.671, 7.425, 1.711], [5.5, 9.341, 3.613], [0.965, 0.871, 8.396], [10.703, 6.615, 4.013], [7.902, 0.153, 8.098], [10.745, 3.105, 8.98], [2.238, 5.06, 4.759], [7.559, 0.081, 0.579], [1.884, 9.239, 5.466], [9.174, 4.635, 3.035], [7.215, 5.39, 0.415], [5.145, 3.218, 5.336], [1.224, 3.423, 2.568], [3.737, 2.841, 3.262], [1.937, 5.524, 1.063], [10.552, 9.338, 1.362], [10.855, 6.49, 9.605]], "Y": [[4.328, 4.314, 9.426], [8.712, 4.561, 9.697], [1.812, 7.761, 9.077], [6.92, 2.016, 8.234]]}}, "run_times": ["melt and quench on the learned potential PET-MAD-S 1.6 (with VASP's single points, to correct its pressure), 6 runs (99 to 101 atoms): 8,543 to 13,117 s each on 4 vCPUs (AMD EPYC).", "r²SCAN+rVV10 relaxation in VASP, 6 runs (99 to 101 atoms): 1,050 to 4,929 s each on 16 vCPUs (AMD EPYC, Intel Xeon).", "r²SCAN response to a field in VASP, 4 runs (99 to 101 atoms): 1,021 to 2,320 s each on 16 vCPUs (AMD EPYC, Intel Xeon).", "r²SCAN+rVV10 force constants in VASP, 4 runs (99 to 101 atoms): 557 to 1,309 s each on 16 vCPUs (AMD EPYC, Intel Xeon).", "r²SCAN+rVV10 elastic constants in VASP, 6 runs (99 to 101 atoms): 871 to 2,194 s each on 16 vCPUs (AMD EPYC, Intel Xeon).", "HSE06 levels in VASP, 4 runs (99 to 101 atoms): 398 to 574 s each on 16 vCPUs (AMD EPYC, Intel Xeon).", "r²SCAN optical spectrum in VASP, 4 runs (99 to 101 atoms): 892 to 1,612 s each on 16 vCPUs (AMD EPYC, Intel Xeon)."]}